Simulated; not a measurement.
{"series": "Exchange of hydroxide, oxide or water for H₄SiO₄, to give Hf(IV) with n × silicate, at a net charge of +2", "what_changes": "the number of ligands, n", "about": "These values are gathered from the members' own records, and the series may have further members that aren't given here. A pair of members is compared in the methods that have both. The methods disagree on it if two put it in opposite orders, each by more than any stated margin, and it's otherwise too close to tell if one is within that margin. Signs are counted likewise. A percentage is null where the mean size is within the margin. Agreement between methods doesn't show that they're right.", "quantities": [{"quantity": "log₁₀ K of exchange, with 12 outer waters", "methods_and_checks": ["Single points in def2-TZVPD and SMD water, with any CCSD(T) in a local approximation (DLPNO) and near its basis limit, on B3LYP-D4's structures and vibrations of the lowest forms that a learned potential proposed, at 25 °C. Any CCSD(T) has ωB97M-V's outer waters. All methods share their arrangements, which scatter by about 6 kJ/mol a solute, so small differences between members may be chance. We found too few measured constants of this sort to check it. As a rough guide, this is the check of our binding constants. Against 553 binding constants that were measured, or follow from measured constants, ωB97M-V's values with 12 outer waters were 2.5 powers of ten off on average (50% of their mean size), with a mean error of +1.8."], "members": [{"member": "n = 1", "note": "[Hf(OH)₂(H₂O)₆]²⁺ + H₄SiO₄ ⇌ [Hf(H₃SiO₄)(OH)(H₂O)₅]²⁺ + 2 H₂O.", "ωB97M-V": 2.2, "PBE0-D3(BJ)": 4.4, "r²SCAN-D4": 1.7, "CCSD(T)": 3.4}, {"member": "n = 2", "note": "[Hf(H₃SiO₄)(OH)(H₂O)₅]²⁺ + H₄SiO₄ ⇌ [Hf(H₃SiO₄)₂(H₂O)₆]²⁺.", "ωB97M-V": 3.3, "PBE0-D3(BJ)": 0.4, "r²SCAN-D4": 0.7}], "agreement": {"margin": 0.5, "all methods": {"on_each_member's_sign": {"agree": 1, "disagree": 0, "too_close_to_tell": 1}, "on_each_pair's_order": {"agree": 0, "disagree": 1}}, "PBE0-D3(BJ) against ωB97M-V": {"on_each_member's_sign": {"agree": 1, "disagree": 0, "too_close_to_tell": 1}, "on_each_pair's_order": {"agree": 0, "disagree": 1}, "mean_difference": -0.35, "mean_absolute_difference_as_percent_of_the_mean_size": 92.7, "mean_absolute_difference_in_changes_between_members_as_percent_of_their_mean_size": 463.6}, "r²SCAN-D4 against ωB97M-V": {"on_each_member's_sign": {"agree": 2, "disagree": 0}, "on_each_pair's_order": {"agree": 0, "disagree": 1}, "mean_difference": -1.55, "mean_absolute_difference_as_percent_of_the_mean_size": 56.4, "mean_absolute_difference_in_changes_between_members_as_percent_of_their_mean_size": 190.9}}}, {"quantity": "log₁₀ K of exchange, with no outer waters", "methods_and_checks": ["Single points in def2-TZVPD and SMD water, with any CCSD(T) in a local approximation (DLPNO) and near its basis limit, on B3LYP-D4's structures and vibrations of the lowest forms that a learned potential proposed, at 25 °C. Each species' form was chosen by ωB97M-V, allowing for outer waters, and so needn't be its lowest without them, or in another method. We found too few measured constants of this sort to check it. As a rough guide, this is the check of our binding constants. Against 553 binding constants that were measured, or follow from measured constants, ωB97M-V's values with no outer waters were 9.3 powers of ten off on average (185% of their mean size), with a mean error of +9.3."], "members": [{"member": "n = 1", "note": "[Hf(OH)₂(H₂O)₆]²⁺ + H₄SiO₄ ⇌ [Hf(H₃SiO₄)(OH)(H₂O)₅]²⁺ + 2 H₂O.", "ωB97M-V": 4.4, "PBE0-D3(BJ)": 6.1, "r²SCAN-D4": 4.3, "LC-ωPBE-D3(BJ)": 6.1, "CCSD(T)": 5.6}, {"member": "n = 2", "note": "[Hf(H₃SiO₄)(OH)(H₂O)₅]²⁺ + H₄SiO₄ ⇌ [Hf(H₃SiO₄)₂(H₂O)₆]²⁺.", "ωB97M-V": 1.1, "PBE0-D3(BJ)": 0.1, "r²SCAN-D4": 0.9, "LC-ωPBE-D3(BJ)": 0.6}], "agreement": {"margin": 0.5, "all methods": {"on_each_member's_sign": {"agree": 1, "disagree": 0, "too_close_to_tell": 1}, "on_each_pair's_order": {"agree": 1, "disagree": 0}}, "PBE0-D3(BJ) against ωB97M-V": {"on_each_member's_sign": {"agree": 1, "disagree": 0, "too_close_to_tell": 1}, "on_each_pair's_order": {"agree": 1, "disagree": 0}, "mean_difference": 0.35, "mean_absolute_difference_as_percent_of_the_mean_size": 49.1, "mean_absolute_difference_in_changes_between_members_as_percent_of_their_mean_size": 81.8}, "r²SCAN-D4 against ωB97M-V": {"on_each_member's_sign": {"agree": 2, "disagree": 0}, "on_each_pair's_order": {"agree": 1, "disagree": 0}, "mean_difference": -0.15, "mean_absolute_difference_as_percent_of_the_mean_size": 5.5, "mean_absolute_difference_in_changes_between_members_as_percent_of_their_mean_size": 3.0}, "LC-ωPBE-D3(BJ) against ωB97M-V": {"on_each_member's_sign": {"agree": 2, "disagree": 0}, "on_each_pair's_order": {"agree": 1, "disagree": 0}, "mean_difference": 0.6, "mean_absolute_difference_as_percent_of_the_mean_size": 40.0, "mean_absolute_difference_in_changes_between_members_as_percent_of_their_mean_size": 66.7}}}, {"quantity": "the product's shortest bond from the centre to that ligand, in Å", "methods_and_checks": ["B3LYP-D4 in C-PCM water, with no outer waters. Each species' form was chosen by ωB97M-V, allowing for outer waters, and so needn't be its lowest without them, or in another method."], "members": [{"member": "n = 1", "note": "In [Hf(H₃SiO₄)(OH)(H₂O)₅]²⁺.", "B3LYP-D4": 2.015}, {"member": "n = 2", "note": "In [Hf(H₃SiO₄)₂(H₂O)₆]²⁺.", "B3LYP-D4": 2.017}]}]}